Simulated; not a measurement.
{"series": "A film of a wurtzite-type crystal (0001), 8 cation planes thick, at the polar bulk's lattice, between O-ended RuO₂(101) electrodes", "what_changes": "the film", "about": "These values are gathered from the members' own records, and the series may have further members that aren't given here. A pair of members is compared in the methods that have both. The methods disagree on it if two put it in opposite orders, each by more than any stated margin, and it's otherwise too close to tell if one is within that margin. Signs are counted likewise. A percentage is null where the mean size is within the margin. Agreement between methods doesn't show that they're right.", "quantities": [{"quantity": "the electron barrier at the top electrode, with the polarisation pointing towards it, with HSE06's band edges, in eV", "methods_and_checks": ["Each is a shorted, periodic stack at 0 K, relaxed in r²SCAN+rVV10 in VASP from one domain, with interfaces that the learned potential PET-MAD proposed. The other methods are single points on that structure. The electrodes are strained onto the film, by amounts and in cells that can differ between members. An alloy is one ordered arrangement. A stack with an electrode of pure Fe, Co or Ni has collinear spin, and any other has no spin, even if it's magnetic. A barrier is the distance from the Fermi level to the film's band edge, extrapolated to its outermost cations along the straight line of the electrostatic potential at its middle's atoms, whose slope is the field. In a polar (001) fluorite that line is fitted with a tail from each face, which falls to 31% a plane, so its field is the one that the middle would have without the faces' distortions. The values with HSE06's edges are r²SCAN+rVV10's, moved by HSE06's shift of the edge in the film's bulk, so for one bulk their changes are r²SCAN+rVV10's own. These ideal interfaces miss our marks against measured ones, which are rough, oxidised and full of defects. Our 52 barriers with HSE06's edges are a mean of 0.6 eV (28%) off, counting three that we couldn't calculate as wholly wrong, and their changes between electrodes 0.47 eV (94%), with 71% of signs right. In GaN the Fermi level always came out too near the valence band, by up to 1.2 eV. In our own tests, HSE06 in the whole stack differed from its edges alone by a mean of 0.15 eV, and by up to 0.7 (25%). An electrode twice as thick moved two stacks' barriers by up to 0.07 eV (3%), and Quantum ESPRESSO matched VASP's PBEsol barriers to a mean of 0.01 eV (under 1%). Faces of nearly the same energy can have very different barriers, and the search can miss a lower one. Between HfO₂, Hf₀.₅Zr₀.₅O₂ and ZrO₂ on one electrode, beyond the usual shift between those films, 30% of the barriers differed by over 0.25 eV (14% of their mean), and the worst by 2.5 eV, which can reverse the change on switching. So such a difference may come from the face that was found, and not from the film or electrode."], "members": [{"member": "AlN", "note": "Its cell has 50 Å², with an electrode strained by up to 4%. It has doubts on a distorted electrode. ", "HSE06's edges on r²SCAN+rVV10's line-up": 2.83}, {"member": "GaN", "note": "Its cell has 70 Å², with an electrode strained by up to 5%. It has doubts on a distorted electrode and spin. ", "HSE06's edges on r²SCAN+rVV10's line-up": 1.26}, {"member": "ZnO", "note": "Its cell has 72 Å², with an electrode strained by up to 4%. It has doubts on carriers that may spill into the film in r²SCAN+rVV10.", "HSE06's edges on r²SCAN+rVV10's line-up": 0.12}]}, {"quantity": "the electron barrier at the top electrode, with the polarisation pointing towards it, in eV", "methods_and_checks": ["Each is a shorted, periodic stack at 0 K, relaxed in r²SCAN+rVV10 in VASP from one domain, with interfaces that the learned potential PET-MAD proposed. The other methods are single points on that structure. The electrodes are strained onto the film, by amounts and in cells that can differ between members. An alloy is one ordered arrangement. A stack with an electrode of pure Fe, Co or Ni has collinear spin, and any other has no spin, even if it's magnetic. A barrier is the distance from the Fermi level to the film's band edge, extrapolated to its outermost cations along the straight line of the electrostatic potential at its middle's atoms, whose slope is the field. In a polar (001) fluorite that line is fitted with a tail from each face, which falls to 31% a plane, so its field is the one that the middle would have without the faces' distortions. These ideal interfaces miss our marks against measured ones, which are rough, oxidised and full of defects. Our 52 barriers with HSE06's edges are a mean of 0.6 eV (28%) off, counting three that we couldn't calculate as wholly wrong, and their changes between electrodes 0.47 eV (94%), with 71% of signs right. In GaN the Fermi level always came out too near the valence band, by up to 1.2 eV. In our own tests, HSE06 in the whole stack differed from its edges alone by a mean of 0.15 eV, and by up to 0.7 (25%). An electrode twice as thick moved two stacks' barriers by up to 0.07 eV (3%), and Quantum ESPRESSO matched VASP's PBEsol barriers to a mean of 0.01 eV (under 1%). Faces of nearly the same energy can have very different barriers, and the search can miss a lower one. Between HfO₂, Hf₀.₅Zr₀.₅O₂ and ZrO₂ on one electrode, beyond the usual shift between those films, 30% of the barriers differed by over 0.25 eV (14% of their mean), and the worst by 2.5 eV, which can reverse the change on switching. So such a difference may come from the face that was found, and not from the film or electrode."], "members": [{"member": "AlN", "note": "Its cell has 50 Å², with an electrode strained by up to 4%. It has doubts on a distorted electrode. ", "r²SCAN+rVV10": 2.74, "PBEsol": 2.28, "LDA": 2.39, "RPBE": 2.35, "TASK": 3.58}, {"member": "GaN", "note": "Its cell has 70 Å², with an electrode strained by up to 5%. It has doubts on a distorted electrode and spin. ", "r²SCAN+rVV10": 0.89, "PBEsol": 0.61, "LDA": 0.67, "RPBE": 0.68}, {"member": "ZnO", "note": "Its cell has 72 Å², with an electrode strained by up to 4%. It has doubts on carriers that may spill into the film in r²SCAN+rVV10.", "r²SCAN+rVV10": -0.33, "PBEsol": -0.59, "LDA": -0.57, "RPBE": -0.44}], "agreement": {"margin": 0.05, "all methods": {"on_each_member's_sign": {"agree": 3, "disagree": 0}, "on_each_pair's_order": {"agree": 3, "disagree": 0}}, "PBEsol against r²SCAN+rVV10": {"on_each_member's_sign": {"agree": 3, "disagree": 0}, "on_each_pair's_order": {"agree": 3, "disagree": 0}, "mean_difference": -0.333, "mean_absolute_difference_as_percent_of_the_mean_size": 25.3, "mean_absolute_difference_in_changes_between_members_as_percent_of_their_mean_size": 6.5}, "LDA against r²SCAN+rVV10": {"on_each_member's_sign": {"agree": 3, "disagree": 0}, "on_each_pair's_order": {"agree": 3, "disagree": 0}, "mean_difference": -0.27, "mean_absolute_difference_as_percent_of_the_mean_size": 20.5, "mean_absolute_difference_in_changes_between_members_as_percent_of_their_mean_size": 4.2}, "RPBE against r²SCAN+rVV10": {"on_each_member's_sign": {"agree": 3, "disagree": 0}, "on_each_pair's_order": {"agree": 3, "disagree": 0}, "mean_difference": -0.237, "mean_absolute_difference_as_percent_of_the_mean_size": 17.9, "mean_absolute_difference_in_changes_between_members_as_percent_of_their_mean_size": 9.1}}}, {"quantity": "the electron barrier at the top electrode, with the polarisation pointing away from it, with HSE06's band edges, in eV", "methods_and_checks": ["Each is a shorted, periodic stack at 0 K, relaxed in r²SCAN+rVV10 in VASP from one domain, with interfaces that the learned potential PET-MAD proposed. The other methods are single points on that structure. The electrodes are strained onto the film, by amounts and in cells that can differ between members. An alloy is one ordered arrangement. A stack with an electrode of pure Fe, Co or Ni has collinear spin, and any other has no spin, even if it's magnetic. A barrier is the distance from the Fermi level to the film's band edge, extrapolated to its outermost cations along the straight line of the electrostatic potential at its middle's atoms, whose slope is the field. In a polar (001) fluorite that line is fitted with a tail from each face, which falls to 31% a plane, so its field is the one that the middle would have without the faces' distortions. The values with HSE06's edges are r²SCAN+rVV10's, moved by HSE06's shift of the edge in the film's bulk, so for one bulk their changes are r²SCAN+rVV10's own. These ideal interfaces miss our marks against measured ones, which are rough, oxidised and full of defects. Our 52 barriers with HSE06's edges are a mean of 0.6 eV (28%) off, counting three that we couldn't calculate as wholly wrong, and their changes between electrodes 0.47 eV (94%), with 71% of signs right. In GaN the Fermi level always came out too near the valence band, by up to 1.2 eV. In our own tests, HSE06 in the whole stack differed from its edges alone by a mean of 0.15 eV, and by up to 0.7 (25%). An electrode twice as thick moved two stacks' barriers by up to 0.07 eV (3%), and Quantum ESPRESSO matched VASP's PBEsol barriers to a mean of 0.01 eV (under 1%). Faces of nearly the same energy can have very different barriers, and the search can miss a lower one. Between HfO₂, Hf₀.₅Zr₀.₅O₂ and ZrO₂ on one electrode, beyond the usual shift between those films, 30% of the barriers differed by over 0.25 eV (14% of their mean), and the worst by 2.5 eV, which can reverse the change on switching. So such a difference may come from the face that was found, and not from the film or electrode."], "members": [{"member": "AlN", "note": "Its cell has 50 Å², with an electrode strained by up to 4%. It has doubts on a distorted electrode. ", "HSE06's edges on r²SCAN+rVV10's line-up": 4.23}, {"member": "GaN", "note": "Its cell has 70 Å², with an electrode strained by up to 5%. It has doubts on a distorted electrode and spin. ", "HSE06's edges on r²SCAN+rVV10's line-up": 2.06}, {"member": "ZnO", "note": "Its cell has 72 Å², with an electrode strained by up to 4%. It has doubts on carriers that may spill into the film in r²SCAN+rVV10.", "HSE06's edges on r²SCAN+rVV10's line-up": 1.42}]}, {"quantity": "the electron barrier at the top electrode, with the polarisation pointing away from it, in eV", "methods_and_checks": ["Each is a shorted, periodic stack at 0 K, relaxed in r²SCAN+rVV10 in VASP from one domain, with interfaces that the learned potential PET-MAD proposed. The other methods are single points on that structure. The electrodes are strained onto the film, by amounts and in cells that can differ between members. An alloy is one ordered arrangement. A stack with an electrode of pure Fe, Co or Ni has collinear spin, and any other has no spin, even if it's magnetic. A barrier is the distance from the Fermi level to the film's band edge, extrapolated to its outermost cations along the straight line of the electrostatic potential at its middle's atoms, whose slope is the field. In a polar (001) fluorite that line is fitted with a tail from each face, which falls to 31% a plane, so its field is the one that the middle would have without the faces' distortions. These ideal interfaces miss our marks against measured ones, which are rough, oxidised and full of defects. Our 52 barriers with HSE06's edges are a mean of 0.6 eV (28%) off, counting three that we couldn't calculate as wholly wrong, and their changes between electrodes 0.47 eV (94%), with 71% of signs right. In GaN the Fermi level always came out too near the valence band, by up to 1.2 eV. In our own tests, HSE06 in the whole stack differed from its edges alone by a mean of 0.15 eV, and by up to 0.7 (25%). An electrode twice as thick moved two stacks' barriers by up to 0.07 eV (3%), and Quantum ESPRESSO matched VASP's PBEsol barriers to a mean of 0.01 eV (under 1%). Faces of nearly the same energy can have very different barriers, and the search can miss a lower one. Between HfO₂, Hf₀.₅Zr₀.₅O₂ and ZrO₂ on one electrode, beyond the usual shift between those films, 30% of the barriers differed by over 0.25 eV (14% of their mean), and the worst by 2.5 eV, which can reverse the change on switching. So such a difference may come from the face that was found, and not from the film or electrode."], "members": [{"member": "AlN", "note": "Its cell has 50 Å², with an electrode strained by up to 4%. It has doubts on a distorted electrode. ", "r²SCAN+rVV10": 4.13, "PBEsol": 3.5, "LDA": 3.62, "RPBE": 3.6, "TASK": 5.05}, {"member": "GaN", "note": "Its cell has 70 Å², with an electrode strained by up to 5%. It has doubts on a distorted electrode and spin. ", "r²SCAN+rVV10": 1.69, "PBEsol": 1.33, "LDA": 1.39, "RPBE": 1.42}, {"member": "ZnO", "note": "Its cell has 72 Å², with an electrode strained by up to 4%. It has doubts on carriers that may spill into the film in r²SCAN+rVV10.", "r²SCAN+rVV10": 0.98, "PBEsol": 0.47, "LDA": 0.51, "RPBE": 0.69}], "agreement": {"margin": 0.05, "all methods": {"on_each_member's_sign": {"agree": 3, "disagree": 0}, "on_each_pair's_order": {"agree": 3, "disagree": 0}}, "PBEsol against r²SCAN+rVV10": {"on_each_member's_sign": {"agree": 3, "disagree": 0}, "on_each_pair's_order": {"agree": 3, "disagree": 0}, "mean_difference": -0.5, "mean_absolute_difference_as_percent_of_the_mean_size": 22.1, "mean_absolute_difference_in_changes_between_members_as_percent_of_their_mean_size": 8.6}, "LDA against r²SCAN+rVV10": {"on_each_member's_sign": {"agree": 3, "disagree": 0}, "on_each_pair's_order": {"agree": 3, "disagree": 0}, "mean_difference": -0.427, "mean_absolute_difference_as_percent_of_the_mean_size": 18.8, "mean_absolute_difference_in_changes_between_members_as_percent_of_their_mean_size": 6.7}, "RPBE against r²SCAN+rVV10": {"on_each_member's_sign": {"agree": 3, "disagree": 0}, "on_each_pair's_order": {"agree": 3, "disagree": 0}, "mean_difference": -0.363, "mean_absolute_difference_as_percent_of_the_mean_size": 16.0, "mean_absolute_difference_in_changes_between_members_as_percent_of_their_mean_size": 8.3}}}, {"quantity": "the upward polarisation in the film's middle, as a share of the bulk's at the same strain, after relaxing from the upward state", "methods_and_checks": ["Each is a shorted, periodic stack at 0 K, relaxed in r²SCAN+rVV10 in VASP from one domain, with interfaces that the learned potential PET-MAD proposed. The other methods are single points on that structure. The electrodes are strained onto the film, by amounts and in cells that can differ between members. An alloy is one ordered arrangement. A stack with an electrode of pure Fe, Co or Ni has collinear spin, and any other has no spin, even if it's magnetic. The barriers' changes on switching also miss our mark. Eight are a mean of 0.7 eV (130%) from measured ones, which is worse than guessing no change. SrRuO₃'s screening length on BaTiO₃ is 2.1 and 3.4 times two measured ones. An electrode twice as thick moved two stacks' changes by 0.05 eV (14 and 10%). Faces of nearly the same energy can have very different barriers, and the search can miss a lower one. Between HfO₂, Hf₀.₅Zr₀.₅O₂ and ZrO₂ on one electrode, beyond the usual shift between those films, 30% of the barriers differed by over 0.25 eV (14% of their mean), and the worst by 2.5 eV, which can reverse the change on switching. So such a difference may come from the face that was found, and not from the film or electrode."], "members": [{"member": "AlN", "note": "Its cell has 50 Å², with an electrode strained by up to 4%. It has doubts on a distorted electrode. ", "r²SCAN+rVV10": 0.97}, {"member": "GaN", "note": "Its cell has 70 Å², with an electrode strained by up to 5%. It has doubts on a distorted electrode and spin. ", "r²SCAN+rVV10": 0.98}, {"member": "ZnO", "note": "Its cell has 72 Å², with an electrode strained by up to 4%. It has doubts on carriers that may spill into the film in r²SCAN+rVV10.", "r²SCAN+rVV10": 0.95}]}, {"quantity": "the top electrode's electron barrier with the polarisation pointing away from it, less that with it pointing towards it, in eV", "methods_and_checks": ["Each is a shorted, periodic stack at 0 K, relaxed in r²SCAN+rVV10 in VASP from one domain, with interfaces that the learned potential PET-MAD proposed. The other methods are single points on that structure. The electrodes are strained onto the film, by amounts and in cells that can differ between members. An alloy is one ordered arrangement. A stack with an electrode of pure Fe, Co or Ni has collinear spin, and any other has no spin, even if it's magnetic. A barrier is the distance from the Fermi level to the film's band edge, extrapolated to its outermost cations along the straight line of the electrostatic potential at its middle's atoms, whose slope is the field. In a polar (001) fluorite that line is fitted with a tail from each face, which falls to 31% a plane, so its field is the one that the middle would have without the faces' distortions. A cubic electrode on a perovskite starts from one registry in both polarities, and otherwise each polarity has its own lowest interfaces. A change in their bonding can outweigh the imperfect screening, and reverse the sign. The barriers' changes on switching also miss our mark. Eight are a mean of 0.7 eV (130%) from measured ones, which is worse than guessing no change. SrRuO₃'s screening length on BaTiO₃ is 2.1 and 3.4 times two measured ones. An electrode twice as thick moved two stacks' changes by 0.05 eV (14 and 10%). Faces of nearly the same energy can have very different barriers, and the search can miss a lower one. Between HfO₂, Hf₀.₅Zr₀.₅O₂ and ZrO₂ on one electrode, beyond the usual shift between those films, 30% of the barriers differed by over 0.25 eV (14% of their mean), and the worst by 2.5 eV, which can reverse the change on switching. So such a difference may come from the face that was found, and not from the film or electrode."], "members": [{"member": "AlN", "note": "Its cell has 50 Å², with an electrode strained by up to 4%. It has doubts on a distorted electrode. ", "r²SCAN+rVV10": 1.39, "PBEsol": 1.23, "LDA": 1.22, "RPBE": 1.25, "TASK": 1.47}, {"member": "GaN", "note": "Its cell has 70 Å², with an electrode strained by up to 5%. It has doubts on a distorted electrode and spin. ", "r²SCAN+rVV10": 0.8, "PBEsol": 0.71, "LDA": 0.72, "RPBE": 0.74}, {"member": "ZnO", "note": "Its cell has 72 Å², with an electrode strained by up to 4%. It has doubts on carriers that may spill into the film in r²SCAN+rVV10.", "r²SCAN+rVV10": 1.31, "PBEsol": 1.07, "LDA": 1.08, "RPBE": 1.13}], "agreement": {"margin": 0.05, "all methods": {"on_each_member's_sign": {"agree": 3, "disagree": 0}, "on_each_pair's_order": {"agree": 3, "disagree": 0}}, "PBEsol against r²SCAN+rVV10": {"on_each_member's_sign": {"agree": 3, "disagree": 0}, "on_each_pair's_order": {"agree": 3, "disagree": 0}, "mean_difference": -0.163, "mean_absolute_difference_as_percent_of_the_mean_size": 14.0, "mean_absolute_difference_in_changes_between_members_as_percent_of_their_mean_size": 25.4}, "LDA against r²SCAN+rVV10": {"on_each_member's_sign": {"agree": 3, "disagree": 0}, "on_each_pair's_order": {"agree": 3, "disagree": 0}, "mean_difference": -0.16, "mean_absolute_difference_as_percent_of_the_mean_size": 13.7, "mean_absolute_difference_in_changes_between_members_as_percent_of_their_mean_size": 25.4}, "RPBE against r²SCAN+rVV10": {"on_each_member's_sign": {"agree": 3, "disagree": 0}, "on_each_pair's_order": {"agree": 3, "disagree": 0}, "mean_difference": -0.127, "mean_absolute_difference_as_percent_of_the_mean_size": 10.9, "mean_absolute_difference_in_changes_between_members_as_percent_of_their_mean_size": 20.3}}}, {"quantity": "the top electrode's effective screening length, in Å", "methods_and_checks": ["Each is a shorted, periodic stack at 0 K, relaxed in r²SCAN+rVV10 in VASP from one domain, with interfaces that the learned potential PET-MAD proposed. The other methods are single points on that structure. The electrodes are strained onto the film, by amounts and in cells that can differ between members. An alloy is one ordered arrangement. A stack with an electrode of pure Fe, Co or Ni has collinear spin, and any other has no spin, even if it's magnetic. A barrier is the distance from the Fermi level to the film's band edge, extrapolated to its outermost cations along the straight line of the electrostatic potential at its middle's atoms, whose slope is the field. In a polar (001) fluorite that line is fitted with a tail from each face, which falls to 31% a plane, so its field is the one that the middle would have without the faces' distortions. The effective screening length is ε₀ times the barrier's change on switching, over the displacement field's. A cubic electrode on a perovskite starts from one registry in both polarities, and otherwise each polarity has its own lowest interfaces. A change in their bonding can outweigh the imperfect screening, and reverse the sign. The barriers' changes on switching also miss our mark. Eight are a mean of 0.7 eV (130%) from measured ones, which is worse than guessing no change. SrRuO₃'s screening length on BaTiO₃ is 2.1 and 3.4 times two measured ones. An electrode twice as thick moved two stacks' changes by 0.05 eV (14 and 10%). Faces of nearly the same energy can have very different barriers, and the search can miss a lower one. Between HfO₂, Hf₀.₅Zr₀.₅O₂ and ZrO₂ on one electrode, beyond the usual shift between those films, 30% of the barriers differed by over 0.25 eV (14% of their mean), and the worst by 2.5 eV, which can reverse the change on switching. So such a difference may come from the face that was found, and not from the film or electrode."], "members": [{"member": "AlN", "note": "Its cell has 50 Å², with an electrode strained by up to 4%. It has doubts on a distorted electrode. ", "r²SCAN+rVV10": 0.048}, {"member": "GaN", "note": "Its cell has 70 Å², with an electrode strained by up to 5%. It has doubts on a distorted electrode and spin. ", "r²SCAN+rVV10": 0.027}, {"member": "ZnO", "note": "Its cell has 72 Å², with an electrode strained by up to 4%. It has doubts on carriers that may spill into the film in r²SCAN+rVV10.", "r²SCAN+rVV10": 0.075}]}, {"quantity": "the field along the polarisation, in MV/cm", "methods_and_checks": ["Each is a shorted, periodic stack at 0 K, relaxed in r²SCAN+rVV10 in VASP from one domain, with interfaces that the learned potential PET-MAD proposed. The other methods are single points on that structure. The electrodes are strained onto the film, by amounts and in cells that can differ between members. An alloy is one ordered arrangement. A stack with an electrode of pure Fe, Co or Ni has collinear spin, and any other has no spin, even if it's magnetic. A barrier is the distance from the Fermi level to the film's band edge, extrapolated to its outermost cations along the straight line of the electrostatic potential at its middle's atoms, whose slope is the field. In a polar (001) fluorite that line is fitted with a tail from each face, which falls to 31% a plane, so its field is the one that the middle would have without the faces' distortions. A cubic electrode on a perovskite starts from one registry in both polarities, and otherwise each polarity has its own lowest interfaces. A change in their bonding can outweigh the imperfect screening, and reverse the sign. The barriers' changes on switching also miss our mark. Eight are a mean of 0.7 eV (130%) from measured ones, which is worse than guessing no change. SrRuO₃'s screening length on BaTiO₃ is 2.1 and 3.4 times two measured ones. An electrode twice as thick moved two stacks' changes by 0.05 eV (14 and 10%). Faces of nearly the same energy can have very different barriers, and the search can miss a lower one. Between HfO₂, Hf₀.₅Zr₀.₅O₂ and ZrO₂ on one electrode, beyond the usual shift between those films, 30% of the barriers differed by over 0.25 eV (14% of their mean), and the worst by 2.5 eV, which can reverse the change on switching. So such a difference may come from the face that was found, and not from the film or electrode."], "members": [{"member": "AlN", "note": "Its cell has 50 Å², with an electrode strained by up to 4%. It has doubts on a distorted electrode. ", "r²SCAN+rVV10": -8.01, "PBEsol": -7.06, "LDA": -7.06, "RPBE": -7.22, "TASK": -8.48}, {"member": "GaN", "note": "Its cell has 70 Å², with an electrode strained by up to 5%. It has doubts on a distorted electrode and spin. ", "r²SCAN+rVV10": -4.41, "PBEsol": -3.95, "LDA": -3.97, "RPBE": -4.08}, {"member": "ZnO", "note": "Its cell has 72 Å², with an electrode strained by up to 4%. It has doubts on carriers that may spill into the film in r²SCAN+rVV10.", "r²SCAN+rVV10": -7.24, "PBEsol": -5.92, "LDA": -5.99, "RPBE": -6.26}], "agreement": {"margin": 0.3, "all methods": {"on_each_member's_sign": {"agree": 3, "disagree": 0}, "on_each_pair's_order": {"agree": 3, "disagree": 0}}, "PBEsol against r²SCAN+rVV10": {"on_each_member's_sign": {"agree": 3, "disagree": 0}, "on_each_pair's_order": {"agree": 3, "disagree": 0}, "mean_difference": 0.91, "mean_absolute_difference_as_percent_of_the_mean_size": 13.9, "mean_absolute_difference_in_changes_between_members_as_percent_of_their_mean_size": 23.9}, "LDA against r²SCAN+rVV10": {"on_each_member's_sign": {"agree": 3, "disagree": 0}, "on_each_pair's_order": {"agree": 3, "disagree": 0}, "mean_difference": 0.88, "mean_absolute_difference_as_percent_of_the_mean_size": 13.4, "mean_absolute_difference_in_changes_between_members_as_percent_of_their_mean_size": 22.5}, "RPBE against r²SCAN+rVV10": {"on_each_member's_sign": {"agree": 3, "disagree": 0}, "on_each_pair's_order": {"agree": 3, "disagree": 0}, "mean_difference": 0.7, "mean_absolute_difference_as_percent_of_the_mean_size": 10.7, "mean_absolute_difference_in_changes_between_members_as_percent_of_their_mean_size": 18.1}}}]}